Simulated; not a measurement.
{"series": "Films of Co(0001) between two crystals of W(110)", "what_changes": "the film's thickness", "about": "These values are gathered from the members' own records, and the series may have further members that aren't given here. A pair of members is compared in the methods that have both. The methods disagree on it if two put it in opposite orders, each by more than any stated margin, and it's otherwise too close to tell if one is within that margin. Signs are counted likewise. A percentage is null where the mean size is within the margin. Agreement between methods doesn't show that they're right.", "quantities": [{"quantity": "the specific resistance at 300 K, in fΩ m²", "methods_and_checks": ["Landauer transmission at zero bias between perfect leads, by plane-wave DFT, with every method on one structure. The value is 1/G − (1/G₁ + 1/G₂)/2, where G₁ and G₂ are the ballistic conductances of the two leads alone. This method missed its lab check. On sharp joins of 27 pairs of elemental metals, the main method differed from the resistances measured in cold, mostly sputtered multilayers by a factor of 1.8 on average, with 16 too high, and several off by over threefold. A magnet counted by a quarter of the sum of its two spins' resistances. Without the 4 pairs that mix most in those samples the mean factor was 1.6. Where two pairs' measurements differ by over 75%, it ordered them rightly 83% of the time. Through a layer of h-BN it was many orders of magnitude under the one measurement, whose transferred sheet may not have been in clean contact. We found no usable measurement for a conducting liner, a residue or a compound's join."], "members": [{"member": "1 atomic plane of Co(0001)"}, {"member": "2 atomic planes of Co(0001)"}, {"member": "7 atomic planes of Co(0001)"}]}, {"quantity": "the work of adhesion (the least, where several interfaces were parted), in J/m²", "methods_and_checks": ["Plane-wave DFT, at 0 K, with the other methods as single points. Works of adhesion missed our lab check, on 12 similar pairs, nearly all with Cu. Clean cells at 0 K differed from the measurements, most of which were made hot, by 99% of their size on average (10 too high)."], "members": [{"member": "1 atomic plane of Co(0001)"}, {"member": "2 atomic planes of Co(0001)"}, {"member": "7 atomic planes of Co(0001)"}]}]}